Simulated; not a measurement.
{"step": "CC(O)CC(C)O* → CC(O)CCO* + C*", "face": "Mo(321)", "about": "Part of a network of reactions for the thermal atomic layer deposition of Mo on itself. The slab was cut from the crystal at rev-vdW-DF2's lattice (a = 3.149 Å), and is 8.2 Å thick, with its lowest 45% of atoms held. It has narrow (110) terraces, between close-packed steps. In rev-vdW-DF2's tests of this slab with Cl, CO and an adatom, a finer k-mesh than the energies' moved an energy of adsorption by up to 0.02 eV (0.9%), a wider cell (where the site was the same) by 0.010 eV (0.5%), and more held layers by 0.007 eV (0.4%), where the percentages are of those energies' mean size.", "method": "Plane-wave PAW DFT in our DFT code. rev-vdW-DF2 made the structures and vibrations, from starts that learned potentials proposed, and r²SCAN+rVV10, optB88-vdW and RPBE are single points on those structures. optB88-vdW is close kin to rev-vdW-DF2, so their agreement shows little, and RPBE has no dispersion, so it binds large fragments too weakly. A star marks what is adsorbed. Each fragment is alone in its cell on a clean face, where a film that grows is crowded and rough. Energies are electronic, with no zero-point energy unless they say so. The slab is Mo66, with its lowest 30 atoms held, in a cell of 1.11 nm² by 25 Å, with a dipole correction. Its k-mesh is 2×2 shifted for structures and 3×3 for energies, which are extrapolated from a Gaussian smearing of 0.2 eV. Each energy had a search for lower electronic states. rev-vdW-DF2's also tested for a magnet, and the other methods have spin only where it found one. Wavenumbers are with the slab held still, so by the reduced mass the stretch of a bond to one of its atoms is too low, by up to about half where that atom is much the lighter. Reactants and products are each at their lowest found, and apart, from runs that aren't among those timed here. Atoms count as bonded within 1.22 times the sum of their covalent radii plus 0.1 Å, and hollows of different stacking aren't told apart.", "search": "The learned potential PET-MAD began 18 scans and 40 guesses with the bonds half made, and refined the lowest, which it also tried at 24 other places. Another learned potential climbed from 32 copies of the lowest tops. DFT tried 2 of the lowest paths, and a lower one may exist. Moves between sites and conformers are taken to be faster than the step. One calculator jumped between all these structures, which is the likely cause of any warning on its trajectory's energy.", "known_errors": ["Against 15 barriers of small molecules on Ru, Rh, Ir and NiAl, derived from measurements (three are those of functionals that match molecular beams, one of them RPBE), the mean absolute error was 0.41 eV (46% of the mean size) in rev-vdW-DF2, 0.50 (55%) in r²SCAN+rVV10, 0.35 (39%) in optB88-vdW and 0.16 (18%) in RPBE. On average rev-vdW-DF2 put the 7 from the gas 0.56 eV (77%) too low, the 5 splittings on the surface 0.29 eV (31%) too low and the 3 recombinations 0.28 eV (22%) too high. In rev-vdW-DF2, 29 differences between them of over 0.2 eV (0.87 on average) were 58% off, and 86% had the right sign. So rev-vdW-DF2 missed our pass mark (0.2 eV and 25%, with differences under 50% off and 85% right in sign). RPBE met it. Trends between faces are barely tested. No measured case had a halogen, a precursor or a large ligand, or was on Mo or a silicide.", "No measured case had B, Si, P, a bare cluster or a C–C scission, and the error in an energy of formation grows with each atom.", "A random 162 steps were searched again on PET-MAD alone, about three times as hard and from another seed. In rev-vdW-DF2 its top was over 0.1 eV lower (about 14% of a typical barrier) in 24, and that much higher in 11. Only 10 of the lower ones were converged saddles that lead to the products, and those were at most 0.5 eV lower.", "As a test of the program alone, VASP made r²SCAN+rVV10 single points on the same structures for 1099 steps of smaller fragments without spin. Its barriers differed from our DFT code's by a mean 0.004 eV (0.6% of their mean size), and by at most 0.03."], "outcome": "The top is a saddle that was converged on DFT's forces, with a negative curvature along its mode. DFT relaxations from its two sides gave the structures before and after it. Those could stop at 0.05 eV/Å, so either may be a shelf and no true minimum.", "top_above_the_reactants_eV": {"rev-vdW-DF2": 1.14, "r²SCAN+rVV10": 1.21, "optB88-vdW": 1.21, "RPBE": 1.17, "range": "0.07 eV, 6% of their mean size (0.07 eV without RPBE)"}, "reaction_energy_eV": {"rev-vdW-DF2": -0.07, "r²SCAN+rVV10": -0.09, "optB88-vdW": -0.05, "RPBE": -0.1, "range": "0.05 eV, of values near zero (0.04 eV without RPBE)", "signs": "agree"}, "rates": {"about": "By transition-state theory, at kT/h over the highest in free energy of the top and the two sides, with no tunnelling, diffusion or count of equivalent paths. Where two fragments meet, a constant is per site, and is to be multiplied by both coverages. The adsorbate's atoms vibrate harmonically on a rigid slab, with imaginary modes and those under 50 cm⁻¹ raised to that, which understates the entropy of what is loosely bound.", "°C": [200, 300, 400], "forward": {"rev-vdW-DF2_zero_point_change_to_the_top_eV": -0.1, "rev-vdW-DF2_prefactor_over_the_top_at_300_°C_per_s": "1.1e+13", "log10_rate_constant_per_s": {"rev-vdW-DF2": [1.9, 3.9, 5.3], "r²SCAN+rVV10": [1.1, 3.3, 4.8], "optB88-vdW": [1.1, 3.3, 4.8], "RPBE": [1.5, 3.6, 5.1], "range": [0.8, 0.6, 0.5], "range_without_RPBE": [0.8, 0.6, 0.5]}}, "backward": {"rev-vdW-DF2_zero_point_change_to_the_top_eV": -0.04, "rev-vdW-DF2_prefactor_over_the_top_at_300_°C_per_s": "8.6e+12", "log10_rate_constant_per_s": {"rev-vdW-DF2": [0.4, 2.6, 4.2], "r²SCAN+rVV10": [-0.6, 1.8, 3.5], "optB88-vdW": [-0.1, 2.2, 3.9], "RPBE": [-0.2, 2.1, 3.8], "range": [1.0, 0.8, 0.7], "range_without_RPBE": [1.0, 0.8, 0.7]}}}, "in_rev-vdW-DF2": {"apart": {"CC(O)CC(C)O*": "C to 3 Mo (×2); C to 2 Mo (×2); O to 2 Mo (×2); C to 4 Mo", "C*": "C to 4 Mo", "CC(O)CCO*": "C to 4 Mo; C to 3 Mo (×2); O to 2 Mo (×2); C to 2 Mo"}, "along_the_path": {"before": {"eV_against_the_top_on_the_structures_mesh": -1.11, "parting_C5–C6_Å": 1.44, "bonded": "C to 4 Mo (×2); C to 3 Mo (×2); O to 2 Mo (×2); C to 2 Mo"}, "top": {"eV_against_the_top_on_the_structures_mesh": 0.0, "parting_C5–C6_Å": 2.06, "bonded": "C to 4 Mo (×2); C to 3 Mo (×2); O to 2 Mo (×2); C to 2 Mo"}, "after": {"eV_against_the_top_on_the_structures_mesh": -0.4, "parting_C5–C6_Å": 2.62, "bonded": "C to 4 Mo (×2); C to 2 Mo (×2); O to 2 Mo (×2); C to 3 Mo"}}, "at_the_top": {"bonds_to_the_slab_Å": {"C1–Mo(s)": [2.11, 2.17, 2.21, 2.45], "C2–Mo(s)": [2.34, 2.6, 2.65], "O3–Mo(s)": [2.13, 2.15], "C4–Mo(s)": [2.16, 2.38], "C5–Mo(s)": [2.22, 2.25, 2.46], "C6–Mo(s)": [2.09, 2.15, 2.2, 2.21], "O7–Mo(s)": [2.17, 2.19]}, "own_bonds_Å": {"C1–C2": 1.44, "C2–O3": 1.4, "C2–C4": 1.45, "C4–C5": 1.47, "C5–O7": 1.35}, "bader_charge_e": -3.76, "bader_charges_e": {"C1": -0.85, "C2": 0.36, "O3": -1.05, "C4": -0.38, "C5": 0.25, "C6": -1.04, "O7": -1.04}, "work_function_eV": {"clean": 4.45, "with_it": 4.82}, "d_band_centre_of_the_bonded_atoms_when_clean_eV": -0.2, "largest_move_of_a_slab_atom_Å": 0.34, "wavenumbers_cm-1": "391i 195 258 298 317 355 373 385 401 435 439 466 526 575 604 768 821 908 1078 1162 1211", "structure_Å": "C1 0.00 0.00 0.17; C2 -1.17 0.47 0.87; O3 -1.99 -0.50 1.46; C4 -1.67 1.80 0.59; C5 -3.13 1.97 0.64; C6 -4.13 3.68 0.10; O7 -3.97 1.44 1.55; Mo(s) -1.35 0.63 -1.46; Mo(s) 0.61 -1.32 -1.44; Mo(s) 1.53 1.19 -0.66; Mo(s) -1.42 -1.99 0.05; Mo(s) -3.62 -0.16 0.10; Mo(s) -0.54 3.15 -0.66; Mo(s) -3.41 2.36 -1.52; Mo(s) -5.53 1.99 0.14; Mo(s) -5.45 4.39 -1.43; Mo(s) -2.58 4.88 -0.64"}}, "run_times": ["a search for a fragment's poses with the learned potential PET-MAD (73 atoms): 640 s on 16 vCPUs (AMD EPYC).", "a search for a step's saddles with the learned potential PET-MAD (73 atoms): 359 s on 16 vCPUs (AMD EPYC).", "rev-vdW-DF2 search for a saddle and its ends in our DFT code, with the learned potential PET-MAD choosing the steps (73 atoms): 7,084 s on 16 vCPUs (Intel Xeon).", "rev-vdW-DF2 relaxation of a slab in our DFT code (66 atoms): 29 s on 16 vCPUs (AMD EPYC).", "rev-vdW-DF2 single point on a slab in our DFT code, with a search for lower electronic states, 3 runs (66 to 73 atoms): 16 to 620 s each on 16 vCPUs (AMD EPYC, Intel Xeon).", "r²SCAN+rVV10 single point on a slab in our DFT code, with a search for lower electronic states, 2 runs (66 to 73 atoms): 117 to 156 s each on 16 vCPUs (AMD EPYC).", "optB88-vdW single point on a slab in our DFT code, with a search for lower electronic states, 2 runs (66 to 73 atoms): 36 to 62 s each on 16 vCPUs (AMD EPYC).", "RPBE single point on a slab in our DFT code, with a search for lower electronic states, 2 runs (66 to 73 atoms): 34 to 43 s each on 16 vCPUs (AMD EPYC).", "searches for saddles and their ends with a learned potential, and not DFT (73 atoms): 23 s on one shared H100.", "rev-vdW-DF2 force constants of an adsorbate by finite differences in our DFT code, 2 runs (73 atoms): 401 to 1,206 s each on 16 vCPUs (Intel Xeon)."]}